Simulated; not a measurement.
{"formula": "SiP2O7", "space_group": "Pa-3", "property": "relaxed structure and ground state", "method": {"name": "r²SCANh", "program": "dft", "in_general": "The crystal is relaxed with density functional theory in a plane-wave PAW code, using r²SCANh, a hybrid of r²SCAN with a tenth of exact exchange, with spin. DFT starts from a learned potential's guess (PET-MAD or PET-OMat) where that lies near the starting structure, and from the starting structure too where the guess goes far. A few collinear magnetic orders are tried wherever a moment survives, and the relaxation keeps the starting symmetry unless such an order lowers it. All this is at 0 K, for perfectly ordered crystals, without zero-point energy, spin–orbit coupling, a Hubbard U or long-range dispersion forces. Here r²SCAN relaxes each crystal first and searches its magnetic orders. r²SCANh then relaxes it again on a coarser k-mesh, and its energy is corrected to the usual mesh by the change that r²SCAN shows between the two. That leaves an error of about 2 meV per atom in an insulator, and up to 20 in a metal. Where both functionals give a crystal no moments and a gap of over 0.15 eV, and r²SCAN shows that the coarser mesh displaces its structure, that is corrected in the same way.", "caveats": ["This is the small average cell, with straight P–O–P links. The real cubic crystal has a cell 27 times as large, in which most are bent."]}, "values": {"volume_Å3_per_atom": 11.17, "density_g_per_cm3": 3.0, "formation_energy_eV_per_atom": -2.504, "band_gap_eV": 7.77, "least_direct_gap_eV": 7.77, "magnetic_order": "none"}, "structure": {"cell": {"a": 7.645}, "sites": [["Si", "4a", 0, 0, 0], ["P", "8c", 0.3807, 0.3807, 0.3807], ["O", "4b", 0.5, 0.5, 0.5], ["O", "24d", 0.0611, 0.6946, 0.3979]], "relaxed_in": "r²SCANh", "starting_structure": "a calculated one from the Materials Project", "before_relaxation": {"space_group": "Pa-3", "cell": {"a": 7.734}, "sites": [["Si", "4a", 0, 0, 0], ["P", "8c", 0.381, 0.381, 0.381], ["O", "4b", 0.5, 0.5, 0.5], ["O", "24d", 0.0609, 0.6952, 0.3988]]}}, "notes_on_the_results": {"notes": ["Relaxed SiP₂O₇: space group Pa-3, 40 atoms in the primitive cell, 11.17 Å³ per atom, 3.00 g/cm³", "Neighbours: Si has 6 O at 1.74 Å [SiO₆ octahedron]. P has 4 O (3 at 1.50 and 1 at 1.58 Å). O1 has 2 P at 1.58 Å (180° apart). O2 has 1 P at 1.50 Å and 1 Si at 1.74 Å (P–O–Si 158°).", "Formation energy: −2.504 eV per atom, from Si (space group Fd-3m), black P (space group Cmce; measured enthalpies start from red P or else from white P, which lies higher) and O₂ molecules.", "Magnetism: no moments.", "r²SCAN had relaxed the crystal to 11.24 Å³ per atom.", "Band gap (r²SCANh): 7.77 eV, direct, at Γ. On this structure r²SCAN's gap is 6.79 eV, and direct."]}, "run_times": {"this_calculation": ["The learned potential PET-MAD, first guess at the structure, which DFT may not use (40 atoms): 16 s on 4 vCPUs (AMD EPYC).", "r²SCAN single point, 2 runs (40 atoms): 7 s (2×2×2 k-mesh) and 14 s (3×3×3 k-mesh, spin-polarised) on 4 vCPUs (AMD EPYC).", "r²SCAN single point, 2 runs (40 atoms, 5×5×5 k-mesh): 5 to 6 s each on 16 vCPUs (AMD EPYC).", "r²SCAN relaxation (40 atoms, 3×3×3 k-mesh, 6 steps): 11 s on 16 vCPUs (AMD EPYC).", "r²SCANh relaxation (40 atoms, 2×2×2 k-mesh, 5 steps): 19 s on 16 vCPUs (AMD EPYC).", "r²SCAN single point with band energies (40 atoms, 3×3×3 k-mesh, bands at 15 k-points): 12 s on 16 vCPUs (Intel Xeon).", "r²SCAN single point with band energies (40 atoms, 3×3×3 k-mesh, bands at 2 k-points): 9 s on 4 vCPUs (AMD EPYC).", "r²SCANh single point (40 atoms, 3×3×3 k-mesh): 14 s on 16 vCPUs (AMD EPYC).", "Together these used 21 vCPU-minutes."]}}